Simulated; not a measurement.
{"formula": "V4C2SbAs", "space_group": "P-6m2", "property": "magnetic ground state among collinear orders", "method": {"name": "r²SCAN", "program": "dft", "known_error": "On metals of V to Ni other than oxides and halides in our tests, it told rightly whether a magnet has a net moment or is an antiferromagnet in 82 of 96, made strong magnets' net moments 14% too large on average, and gave moments to 13 of 22 that have no magnetic order. Its competing phases and elements may have used any of our builds. Put on one zero, their energies agreed within 0.13 meV per atom in nine of ten, but about one magnetic run in fifty ended in another state."}, "notes": ["The moments are spins alone, and a site's is that within a sphere whose radius is about 0.4 of its atom's shortest bond.", "A label such as V1 counts that element's sites, in the structure's order.", "The values with spin–orbit coupling rest on a further run, with no atom moved and the spins started along c. All the others leave it out.", "Plain r²SCAN's moments in the antiferromagnetic metals that we tested were about right where the measured ones are large, but 1 to 2 μB too high where those are about 2 μB or less. Plain r²SCAN also gives moments, small or large, to many metals that have no magnetic order."], "caution": "Some of these results are doubtful; see the notes after them.", "structure": {"cell": {"a": 3.132, "c": 11.938}, "sites": [["V", "2g", 0, 0, 0.3525], ["V", "2h", "1/3", "2/3", 0.183], ["C", "2i", "2/3", "1/3", 0.2642], ["Sb", "1a", 0, 0, 0], ["As", "1d", "1/3", "2/3", 0.5]], "relaxed_in": "r²SCAN", "starting_structure": "a calculated one from the Open Quantum Materials Database"}, "values": {"magnetic_order": "antiferromagnetic", "kind_of_order_is_decided_in_this_method": false, "net_moment_μB_per_formula_unit": 0.0, "site_moments_μB": {"V1": [0.11, -0.11], "V2": [0.66, -0.66], "C": [0.03, -0.03]}, "with_spin_orbit": {"sizes_of_spin_moments_μB": {"V": {"from": 0.11, "to": 0.63}}}, "without_it_on_the_same_k_points": {"sizes_of_spin_moments_μB": {"V": {"from": 0.11, "to": 0.64}}}, "list_of_orders": [{"order": "the ground state's order (spins opposed in none of the V2–V2 pairs at 3.14 Å, none at 5.43 Å and all at 7.56 Å)", "energy_meV_per_magnetic_atom": -3.2}, {"order": "parallel spins", "energy_meV_per_magnetic_atom": 0}, {"order": "spins opposed in 2/3 of the V2–V2 pairs at 3.14 Å, 2/3 at 5.43 Å and none at 7.56 Å", "energy_meV_per_magnetic_atom": 9.8}, {"order": "spins opposed in 2/3 of the V2–V2 pairs at 3.14 Å, 2/3 at 5.43 Å and all at 7.56 Å", "energy_meV_per_magnetic_atom": 9.9}]}, "ground_state": {"method": "r²SCAN", "program": "dft", "energy_above_hull_meV_per_atom": 84}, "notes_on_the_results": {"notes": ["By their coarse meshes of k-points, the list's energies can be several meV off.", "The magnetic order is undecided, since the lowest states are too close to rank with confidence. One of them has a net moment of 1.2 μB per formula unit, and the values are for another. Spins are parallel out to 6.97 Å, and opposed in all of the V2–V2 pairs at 7.57 Å and in none at 7.64 Å. The spins form (001) layers 4.4 to 7.6 Å apart, two up and two down.", "This is the lowest state found from 20 collinear starts. The list's distances and energies, per magnetic atom, are from rougher runs with fewer k-points, on the structure relaxed from parallel spins. With the two compared states relaxed and with the full k-points, this state lies 3.5 meV per magnetic atom below parallel spins. The list leaves out further states, from +11.9 up. The atoms that count as magnetic here are half of the V."]}}